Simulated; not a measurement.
{"formula": "Sr3Ca7Pt4", "space_group": "C2/m", "property": "electric field gradients and quadrupole couplings", "method": {"name": "r²SCAN", "program": "dft", "known_error": "These runs use's own PAW data, which differ from the ground state's."}, "notes": ["The gradients are for atoms at rest. Vzz is the tensor's principal value of largest size. A coupling is the size of eQVzz/h, for the isotope's tabulated quadrupole moment Q (Stone, IAEA, INDC(NDS)-0833, 2021). A site's number counts its element's sites in the structure's order.", "Spin–orbit coupling is left out, which can move the gradients at and beside Pt. In our tests it moved some heavy elements' by next to nothing, and Bi's in Bi₂Se₃ by over half."], "structure": {"cell": {"a": 18.359, "b": 4.567, "c": 11.778, "beta": 121.34}, "sites": [["Sr", "2a", 0, 0, 0], ["Sr", "4i", 0.3086, 0, 0.2879], ["Ca", "2c", 0, 0, 0.5], ["Ca", "4i", 0.1735, 0, 0.4242], ["Ca", "4i", 0.3165, 0, 0.9734], ["Ca", "4i", 0.4906, 0, 0.7368], ["Pt", "4i", 0.111, 0, 0.8271], ["Pt", "4i", 0.3207, 0, 0.7204]], "relaxed_in": "r²SCAN", "starting_structure": "a calculated one from the Alexandria database"}, "values": {"sites": {"Sr1": {"Vzz_1e21_V_per_m2": -2.18, "asymmetry": 0.68, "isotope": "87Sr", "quadrupole_coupling_size_MHz": 16.1, "highest_NQR_line_MHz": 2.57}, "Sr2": {"Vzz_1e21_V_per_m2": 5.78, "asymmetry": 0.28, "isotope": "87Sr", "quadrupole_coupling_size_MHz": 42.6, "highest_NQR_line_MHz": 7.06}, "Ca1": {"Vzz_1e21_V_per_m2": -3.26, "asymmetry": 0.27, "isotope": "43Ca", "quadrupole_coupling_size_MHz": 3.21, "highest_NQR_line_MHz": 0.683}, "Ca2": {"Vzz_1e21_V_per_m2": 2.79, "asymmetry": 0.04, "isotope": "43Ca", "quadrupole_coupling_size_MHz": 2.76, "highest_NQR_line_MHz": 0.59}, "Ca3": {"Vzz_1e21_V_per_m2": -0.78, "asymmetry": 0.69, "isotope": "43Ca", "quadrupole_coupling_size_MHz": 0.767, "highest_NQR_line_MHz": 0.156}, "Ca4": {"Vzz_1e21_V_per_m2": 2.46, "asymmetry": 0.31, "isotope": "43Ca", "quadrupole_coupling_size_MHz": 2.42, "highest_NQR_line_MHz": 0.514}, "Pt1": {"Vzz_1e21_V_per_m2": 12.4, "asymmetry": 0.62, "Vzz_axis": "along b"}, "Pt2": {"Vzz_1e21_V_per_m2": -13.3, "asymmetry": 0.13, "Vzz_axis": "towards a neighbouring Ca"}}}, "ground_state": {"method": "r²SCAN", "program": "dft", "energy_above_hull_meV_per_atom": 97, "magnetic_order": "none"}, "notes_on_the_results": {"notes": ["By Löwdin's projections in the DFT code, Pt1's d orbitals hold 9.21 electrons, and dxy + dx²−y² − (dxz + dyz)/2 − dz² is +0.01, with z along the axis of Vzz; Pt2's d orbitals hold 9.23 electrons, and dxy + dx²−y² − (dxz + dyz)/2 − dz² is +0.01, with z along the axis of Vzz. These counts move charge from anions to cations, so they compare only between sites with like neighbours, and to about 0.03 electron. A positive imbalance makes Vzz more positive, but uneven p orbitals, which aren't counted, often outweigh it.", "The gradient at Pt1 and Pt2 is what is left of large parts that cancel.", "At Sr1, Sr2, Ca1, Ca2, Ca3 and Ca4, a coarser mesh of k-points may change the gradient by up to a quarter, or by 0.04 × 10²¹ V/m² where it is small.", "We haven't compared a gradient at Pt1 and Pt2 with measurement, so the known error doesn't cover it."]}, "run_times": {"this_property": ["r²SCAN single point with electric field gradients (14 atoms, 432 k-points): 27 s on 16 vCPUs (Intel Xeon).", "r²SCAN single point with electric field gradients on a coarser k-mesh as a check (14 atoms, 240 k-points): 88 s on 4 vCPUs (Intel Xeon).", "r²SCAN single point (14 atoms, 240 k-points): 31 s on 16 vCPUs (Intel Xeon).", "Together these used 21 vCPU-minutes."]}}